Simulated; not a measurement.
{"formula": "Cs2KCa2Br7", "space_group": "I4/mmm", "property": "band gap", "method": {"name": "HSE06, without phonons or spin–orbit coupling, but for the values that name the coupling", "program": "dft"}, "notes": ["Coordinates of k are in the reciprocal axes of the conventional cell."], "structure": {"cell": {"a": 5.615, "c": 28.879}, "sites": [["Cs", "4e", 0, 0, 0.1805], ["K", "2a", 0, 0, 0], ["Ca", "4e", 0, 0, 0.4016], ["Br", "2b", 0, 0, 0.5], ["Br", "4e", 0, 0, 0.3035], ["Br", "8g", 0, 0.5, 0.0924]], "relaxed_in": "r²SCAN+rVV10", "starting_structure": "a calculated one from the Alexandria database"}, "values": {"band_gap_eV": 5.4, "gap_type": "indirect", "valence_top_at": "zone-boundary point k = (0.5, 0.5, 0)", "conduction_bottom_at": "Γ", "least_direct_gap_eV": 5.65, "least_direct_gap_at": "Γ", "band_gap_with_spin_orbit_eV": 5.32}, "ground_state": {"method": "r²SCAN+rVV10", "program": "dft", "energy_above_hull_meV_per_atom": 43, "band_gap_eV": 4.82, "magnetic_order": "none"}, "notes_on_the_results": {"notes": ["The gap with spin–orbit coupling is HSE06's, less the 0.08 eV that the coupling takes from the gap in r²SCAN on this structure."], "on_the_method": {"known_error": "In our tests on ten ionic halides to which it gave 4 to 6 eV, HSE06 was 1.1 to 2.6 eV narrower than the measured band gap."}}, "run_times": {"this_property": ["HSE06 single point with band energies (12 atoms, 25 k-points, bands at 5 k-points): 25 s on 16 vCPUs (Intel Xeon).", "r²SCAN single point, 2 runs (12 atoms): 10 s (25 k-points) and 18 s (100 k-points) on 4 vCPUs (Intel Xeon).", "r²SCAN single point with band energies, 2 runs (12 atoms, 25 k-points): 23 s (bands at 20 k-points) and 24 s (bands at 30 k-points) on 4 vCPUs (Intel Xeon).", "r²SCAN+SOC single point with band energies (12 atoms, 25 k-points, with a search for the band edges over many further k-points): 23 s on 16 vCPUs (Intel Xeon).", "Together these used 18 vCPU-minutes.", "Of these, the runs added for a study of the band edges with spin–orbit coupling (methods run: r²SCAN, r²SCAN+SOC) used 11 vCPU-minutes.", "A calculation may also rest on runs that weren't added for it."]}}